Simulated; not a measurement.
{"formula": "Rh2Te", "space_group": "Pnma", "property": "optical response and colour of a metal", "method": {"name": "r²SCAN", "program": "dft", "known_error": "In our tests on 21 metals, its reflectance near 633 nm missed the measured one by 4 percentage points in the median, but by 19 to 28 in copper, TiN and AuAl₂, and in an earlier test by 38 in VN."}, "notes": ["The spectrum is that of independent particles, without local fields or spin–orbit coupling. The free electrons' damping isn't calculated, but taken as 0.1 eV. The transitions between bands are smeared by 0.1 eV, and their lifetimes, which would smooth peaks and dips, are left out.", "A reflectance is a flat surface's at normal incidence, and the colour is that of its mirror reflection in daylight. They and ε are means over polarisations. The film is free-standing and has that mean ε, and the sunlight is AM1.5G. The sphere is far smaller than the wavelength, and a value for a range is a mean over photon energy.", "The lowest plasmon is taken as the first energy at which ε₁ rises through zero with an ε₂ under 2, or under 5 if that zero is sharp. The strongest peak of energy loss can lie far higher. Over 8 eV ε₁ often grazes zero, so the plasmon can be many eV wide, and another zero could have counted. Its energy hasn't been tested against measurement."], "structure": {"cell": {"a": 6.726, "b": 3.835, "c": 7.836}, "sites": [["Rh", "4c", 0.0359, 0.25, 0.1552], ["Rh", "4c", 0.1302, 0.25, 0.5767], ["Te", "4c", 0.2471, 0.25, 0.8783]], "relaxed_in": "r²SCAN", "starting_structure": "a calculated one from the Alexandria database"}, "values": {"unscreened_plasma_energy_of_free_electrons_eV": 1.99, "least_unscreened_plasma_energy_over_polarisations_eV": 1.63, "polarisation_of_plasmon_and_onset": "along b", "lowest_plasmon_eV": 21.24, "interband_onset_eV": null, "reflectance_percent": {"450 nm": 49, "550 nm": 53, "633 nm": 50, "650 nm": 50}, "permittivity_at_633_nm": {"ε1": 7.4, "ε2": 21}, "interband_ε2": {"0.5 eV": 34, "0.75 eV": 33, "1 eV": 34, "1.25 eV": 33, "1.5 eV": 26, "2 eV": 21, "3 eV": 17, "5 eV": 6.8}, "colour_CIELAB": {"L*": 77, "a*": -3, "b*": 1, "C*": 3}, "sunlight_absorbed_by_an_opaque_piece_percent": 46, "daylight_through_a_10_nm_film_percent": 20, "width_of_hyperbolic_range_eV": 0.0, "absorption_of_a_small_sphere_in_water_um2_per_um3": {"400 to 700 nm": 12, "700 to 1350 nm": 4.3}, "mean_interband_ε2_from_800_to_2500_nm": 32}, "ground_state": {"method": "r²SCAN", "program": "dft", "energy_above_hull_meV_per_atom": 88, "magnetic_order": "none"}, "notes_on_the_results": {"notes": ["The free electrons' plasma energy is 1.99 eV (2.0 along a, 2.3 along b and 1.6 along c). The plasmon is given for light polarised along b, where the crystal conducts best. That polarisation's ε₁ first rises through zero at 0.67 eV, but with an ε₂ of 33 that is too damped to count as a plasmon. The lowest zero that is sharp, or has little loss, is the plasmon at 21.24 eV.", "Up to 8 eV, the mean ε₂ of the transitions between bands has a local peak of 7.5 at 6.6 eV. For light polarised along b, the ε₂ of the transitions between bands is already over 1 at 0.3 eV, the lowest energy that is looked at, so no onset is given. A clear window, in which it stays under 1 just above the plasmon, is looked for only where the plasmon lies under 5 eV.", "At 633 nm, depending on the polarisation, it reflects 52% along a, 46% along b and 52% along c, a contrast of 7 points by the unrounded values.", "The absorption of a small sphere of it in water has no strong, clear peak between 0.5 and 5 eV, but rises to 61 μm² per μm³ by 5 eV. The sphere's plasmon needs ε₁ near −3.5 and a small ε₂.", "From 4.65 eV to 5.49 eV, ε₁ is negative for one polarisation and positive for another, and that is the widest of several such stretches. But to count as hyperbolic it has to be larger in size than ε₂ in both, and no such range is 0.05 eV wide. Within that stretch it comes nearest at 5.26 eV, where ε is −0.07 + 6.8i along a, 0.82 + 6.6i along b and −0.82 + 6.7i along c."]}, "run_times": {"this_property": ["r²SCAN single point with independent-particle optics (12 atoms, 320 k-points, 160-point k-mesh for the optics, 203 bands, k·p interpolation between the k-points): 3.2 min on 4 vCPUs (Intel Xeon)."]}}